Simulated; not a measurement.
{"formula": "Yb4Rh7As6", "space_group": "Im-3m", "property": "Bader charges", "method": {"name": "r²SCAN, with Bader's analysis of the density", "program": "our DFT code", "known_error": "In our tests on over 100 crystals, our DFT code's and VASP's mean charges of an element differed by 0.01 e in the median, and by about 0.3 e at most, in perchlorates, where our DFT code's match a calculation with all the electrons."}, "notes": ["Sites are numbered by element in the order of the structure's list, and are given only where an element's atoms differ by 0.05 e or more.", "A Bader charge is not an oxidation state: in a salt it's usually smaller, and in an alloy it also counts how the atoms share the space.", "Our own script averages the atoms' charges, and gives any maximum of the density on a bond between two like atoms of a non-metal or metalloid to those atoms.", "Electrons between the atoms, as in an electride, count as an atom's unless the density has a maximum there.", "The values leave out spin–orbit coupling.", "The remaining notes are on the crystal's structure and ground state.", "r²SCAN binds trivalent Yb too weakly, by about 0.6 eV for each Yb atom beyond its usual error, and divalent YbCl₂ by 0.4, in our tests against measurement. It also puts Yb's filled 4f levels too high, which narrows the gap of a compound of divalent Yb or closes it.", "r²SCAN can give a metal moments that are too large, or that the real one lacks, and can choose the wrong order."], "caution": "The crystal's structure or ground state is in some doubt; see the notes after the results.", "values": {"mean_charges_e": {"Yb": 1.51, "Rh": -0.46, "As": -0.47}, "charges_of_unlike_sites_e": {"Rh1": -0.21, "Rh2": -0.5}, "mean_basin_volumes_Å3": {"Yb": 13.9, "Rh": 17.4, "As": 18.5}}, "structure": {"cell": {"a": 8.323}, "sites": [["Yb", "8c", 0.25, 0.25, 0.25], ["Rh", "2a", 0, 0, 0], ["Rh", "12d", 0.25, 0, 0.5], ["As", "12e", 0.3202, 0, 0]], "relaxed_in": "r²SCAN", "starting_structure": "a measured one from the Crystallography Open Database"}, "ground_state": {"method": "r²SCAN", "program": "our DFT code", "energy_above_hull_meV_per_atom": 0, "magnetic_order": "ferromagnetic", "kind_of_order_is_decided_in_this_method": false}, "notes_on_the_results": {"notes": ["The remaining notes are on the crystal's structure and ground state.", "The magnetic order is undecided, since the lowest states are too close to rank with confidence.", "Spin–orbit coupling takes the ground state's density of states at the Fermi level from 1.45 to 2.17 per eV per atom. So large a change may come from a sharp peak, and is then unreliable."]}, "run_times": {"this_property": ["Our DFT code, r²SCAN single point with Bader charges (17 atoms, 8×8×8 k-mesh, spin-polarised): 54 s on 16 vCPUs (AMD EPYC)."]}}